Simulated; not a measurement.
{"formula": "Ca3CuZn3", "space_group": "C2/m", "property": "relaxed structure and formation energy", "method": {"name": "r²SCAN", "program": "dft", "known_error": "On alloys and other crystals with few anions or none in our tests, it missed measured formation enthalpies by 0.05 eV per atom and volumes by 1.5% on average. Its competing phases and elements may have used any of our builds. Put on one zero, their energies agreed within 0.13 meV per atom in nine of ten, but about one magnetic run in fifty ended in another state."}, "notes": ["A learned potential took the relaxation's first steps, and DFT finished it. No distortion of lower symmetry was looked for, except any that an order of spins or orbitals brings, so the crystal may be unstable against one.", "The hull is built from a list of measured and predicted phases of these elements, in the same method. Most of those were relaxed by a learned potential and then loosely by DFT, which in a few left the potential's cell as it was.", "In our tests the cohesive energies of 22 transition metals missed by 0.4 eV per atom on average, and a compound carries its elements' errors in proportion.", "The states at the Fermi level are averaged over about 0.1 eV.", "A label such as Ca1 counts that element's sites, in the structure's order.", "The formation energy is relative to fcc Ca, fcc Cu and hcp Zn.", "Our list of phases has no other structure of this formula, so none was compared."], "structure": {"cell": {"a": 10.589, "b": 4.394, "c": 14.899, "beta": 110.2}, "sites": [["Ca", "4i", 0.0372, 0, 0.3884], ["Ca", "4i", 0.1064, 0, 0.921], ["Ca", "4i", 0.26, 0, 0.238], ["Cu", "4i", 0.2548, 0, 0.5988], ["Zn", "4i", 0.357, 0, 0.4614], ["Zn", "4i", 0.4026, 0, 0.9204], ["Zn", "4i", 0.4377, 0, 0.7592]], "relaxed_in": "r²SCAN", "before_relaxation": {"source": "a calculated one from the Alexandria database", "space_group": "C2/m", "cell": {"a": 10.843, "b": 4.441, "c": 14.799, "beta": 110.3}, "sites": [["Ca", "4i", 0.0373, 0, 0.3875], ["Ca", "4i", 0.1071, 0, 0.9214], ["Ca", "4i", 0.2554, 0, 0.2359], ["Cu", "4i", 0.2537, 0, 0.601], ["Zn", "4i", 0.3604, 0, 0.4601], ["Zn", "4i", 0.3991, 0, 0.9214], ["Zn", "4i", 0.4472, 0, 0.7612]]}}, "values": {"formation_energy_eV_per_atom": -0.229, "energy_above_hull_meV_per_atom": 11, "cohesive_energy_eV_per_atom": 2.31, "band_gap_eV": 0.0, "states_at_fermi_level_per_eV_per_atom": 0.64, "unenhanced_sommerfeld_coefficient_mJ_per_K2_per_mol_of_atoms": 1.51, "density_g_per_cm3": 3.88, "volume_Å3_per_atom": 23.24, "magnetic_order": "none", "dimensions_of_bonding": 3, "is_polar": false, "nearest_neighbours_Å": {"Cu–Zn": 2.5, "Zn–Zn": 2.55, "Ca–Zn": 3.04}, "neighbours": {"Ca1": "7 Zn (2 at 3.06, 3 at 3.18 and 2 at 3.33 Å), 4 Cu (2 at 3.07, 1 at 3.16 and 1 at 3.19 Å) and 4 Ca (1 at 3.67, 2 at 3.73 and 1 at 3.77 Å)", "Ca2": "7 Zn at 3.08 to 3.29 Å and 6 Ca (2 at 3.78, 2 at 3.83 and 2 at 3.84 Å)", "Ca3": "6 Zn at 3.04 to 3.25 Å, 2 Cu at 3.32 Å and 6 Ca at 3.73 to 3.84 Å", "Cu": "4 Zn (1 at 2.50, 2 at 2.51 and 1 at 2.63 Å) and 6 Ca at 3.07 to 3.32 Å", "Zn1": "3 Cu (2 at 2.51 and 1 at 2.63 Å), 1 Zn at 2.84 Å and 6 Ca at 3.06 to 3.33 Å", "Zn2": "2 Zn at 2.55 Å (123° apart) and 7 Ca (2 at 3.08, 1 at 3.14 and 4 at 3.25 Å)", "Zn3": "1 Cu at 2.50 Å, 1 Zn at 2.55 Å (Cu–Zn–Zn 126°) and 7 Ca at 3.04 to 3.29 Å"}, "shortest_distances_of_other_pairs_Å": {"Cu–Cu": 3.65}, "lowest_mixture_of_other_formulas": [{"formula": "Ca3Cu2Zn2", "space_group": "Pbcm", "share_of_atoms": 0.5, "formation_energy_eV_per_atom": -0.201, "structure_is_by_analogy": true}, {"formula": "CaZn", "space_group": "Pnma", "share_of_atoms": 0.286, "formation_energy_eV_per_atom": -0.252, "structure_is_by_analogy": true}, {"formula": "CaZn2", "space_group": "Imma", "share_of_atoms": 0.214, "formation_energy_eV_per_atom": -0.318, "structure_is_from": "the Materials Project"}], "energy_above_that_mixture_meV_per_atom": 11}, "notes_on_the_results": {"notes": ["The relaxed crystal is itself among the listed phases, one from Alexandria.", "No lower state came from starting with parallel or opposed spins. The first, coarse run had moments, which died in the relaxation."]}, "run_times": {"relaxation_and_ground_state": ["The learned potential PET-MAD, first guess at the structure, which DFT may not use (14 atoms): 8 s on 4 vCPUs (Intel Xeon).", "r²SCAN single point, 2 runs (14 atoms): 29 s (120 k-points, light settings) and 68 s (36 k-points, spin-polarised) on 4 vCPUs (AMD EPYC).", "r²SCAN single point, 10 runs (14 atoms): from 15 s to 26 s (both of those: 120 k-points, spin-polarised, light settings) on 16 vCPUs (AMD EPYC), summing to 3.3 min.", "r²SCAN relaxation (14 atoms, 144 k-points, spin-polarised, 4 steps): 40 s on 16 vCPUs (AMD EPYC).", "r²SCAN single point with band energies (14 atoms, 144 k-points, bands at 232 k-points): 28 s on 16 vCPUs (AMD EPYC).", "Together these used 78 vCPU-minutes."]}}